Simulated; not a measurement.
{"formula": "CdZnTeSe", "space_group": "R3m", "property": "piezoelectric response", "method": {"name": "r²SCAN+rVV10, from the Berry phases and stresses of strained cells, the Born charges and the vibrations at Γ, at 0 K, with the response to a field in r²SCAN", "program": "dft", "known_error": "In our tests of r²SCAN on three crystals like wurtzite, d₃₃ was 2 to 20% from the measured one, and a soft crystal's coefficients, or those whose electrons' and atoms' parts largely cancel, can be much further off."}, "notes": ["The coefficients are the independent ones of one domain, in Voigt's notation, with x along a and y in the plane of a and b. e is for a held strain, and d for a free crystal. Both change sign in the inverted crystal.", "The remaining notes are on the crystal's structure and ground state.", "The ground state's two gaps alone don't show whether spin–orbit coupling has inverted the bands.", "With spin–orbit coupling a gap in r²SCAN+rVV10 is usually too narrow, unless the bands are inverted, so it needn't be nearer the real one than the gap without."], "caution": "Some of these results are doubtful; see the notes after them.", "structure": {"cell": {"a": 4.278, "c": 21.39}, "sites": [["Cd", "3a", 0, 0, 0], ["Zn", "3a", 0, 0, 0.4873], ["Te", "3a", 0, 0, 0.6099], ["Se", "3a", 0, 0, 0.1226]], "relaxed_in": "r²SCAN+rVV10", "starting_structure": "a calculated one from the Alexandria database"}, "values": {"largest_longitudinal_e_C_per_m2": 0.06, "largest_longitudinal_d_pC_per_N": 2.2, "largest_shear_d_pC_per_N": 4.4, "size_of_hydrostatic_d_pC_per_N": 0.7, "largest_longitudinal_g_mV_m_per_N": 21.3, "largest_thickness_coupling_k2_percent": 0.0, "largest_shear_thickness_coupling_k2_percent": 0.2, "largest_clamped_film_e31f_C_per_m2": 0.09, "largest_harvesting_figure_GPa": 0.07, "e_C_per_m2": {"e15": -0.02, "e22": 0.05, "e31": 0.02, "e33": 0.06}, "d_pC_per_N": {"d15": -2.9, "d22": 1.6, "d31": 0.0, "d33": 0.7}, "elastic_constants_GPa": {"C11": 74.8, "C12": 34.6, "C13": 35.3, "C33": 95.8, "C44": 16.1, "C14": -6.8}}, "ground_state": {"method": "r²SCAN+rVV10", "program": "dft", "energy_above_hull_meV_per_atom": 105, "magnetic_order": "none"}, "notes_on_the_results": {"notes": ["The longitudinal e is largest in size along c, at +0.06 C/m². Of that, −0.75 comes from the electrons with the atoms held, and +0.81 from the atoms' shifts, to which the vibration at 179 cm⁻¹ (63% Zn and 33% Te, by kinetic energy) gives +0.58.", "A plate's most nearly longitudinal thickness vibration has a coupling k² of under 0.1%, however the plate is cut. A shear thickness vibration's k² is up to 0.2%, with the normal along a. Its motion is along (x, y, z) = (0.00, 0.60, 0.80), with an e of 0.05 C/m² in size and a stiffness at zero field of 10.9 GPa. The static permittivity along that normal is 11.9.", "In a film that its substrate holds in the plane, the transverse coefficient e₃₁,f, which is the charge on its faces for a stretch in the plane, is up to 0.09 C/m² in size, with the film's normal along (x, y, z) = (0.00, −1.00, 0.07). With that normal, e₃₁,f is +0.09 C/m² for a stretch along (x, y, z) = (1.00, 0.00, 0.00), against +0.04 for one across that. Of the +0.09, +0.55 comes from the electrons with the atoms held, and −0.46 from the atoms' shifts, to which the vibration at 155 cm⁻¹ (32% Cd, 29% Te, 22% Zn and 17% Se, by kinetic energy) gives −0.50. The harvesting figure e₃₁,f²/ε is up to 0.07 GPa, with the normal along (x, y, z) = (0.00, −1.00, 0.07), where the film's relative permittivity is 11.9.", "In size, the largest longitudinal d is 2.2 pC/N, along (x, y, z) = (0.00, −0.94, 0.35). The largest voltage coefficient g of a plate with electrodes on its faces, which is d over the free crystal's permittivity, both along its normal, is 21.3 mV m/N, along (x, y, z) = (0.00, −0.93, 0.37). The largest shear coefficient of any cut is 4.4 pC/N in size, with the field along a, and the shear in a plane that contains the field. The hydrostatic coefficient, which is the polarisation that an equal pressure on all sides gives, is 0.7 pC/N in size. For a field along the polar axis, in whichever sense gives the larger result, the least of the three principal strain coefficients is 0.0 pC/N. That is no further from zero than its error of 0.8 pC/N, so its sign isn't settled.", "No total e here reaches 0.1 C/m², and two programs' values can differ by 0.02 C/m², so e and the figures that follow from it are rough.", "Spin–orbit coupling more than halves the gap in r²SCAN+rVV10, so these values, which leave it out, may be far off.", "The remaining notes are on the crystal's structure and ground state.", "In r²SCAN+rVV10, a gap as narrow as this crystal's is often half the real one, or less."]}, "run_times": {"this_property": ["r²SCAN+rVV10 finite-difference Γ-point phonons with their ground state (4 atoms, 392 k-points): 56 s on 16 vCPUs (Intel Xeon).", "r²SCAN DFPT permittivity and Born charges with their ground state (4 atoms, 392 k-points, further k-points of its own for the field's response): 23 s on 16 vCPUs (Intel Xeon).", "r²SCAN+rVV10 single point with Berry-phase polarisation (4 atoms, 11×11×11 k-mesh): 25 s on 4 vCPUs (Intel Xeon).", "r²SCAN+rVV10 single point with Berry-phase polarisation, 4 runs (4 atoms, 11×11×11 k-mesh): 18 to 22 s each on 16 vCPUs (Intel Xeon), summing to 79 s.", "Together these used 44 vCPU-minutes."]}}